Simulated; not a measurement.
{"formula": "VTe2", "space_group": "C2/m", "property": "barrier to an atom's migration", "of": {"atom": "Te", "mechanism": "vacancy", "path": "the easiest"}, "method": {"name": "r²SCAN+rVV10 in a supercell, on paths from nudged elastic bands in the learned potential PET-OMat", "program": "The DFT code, with UPET 0.3.1 and ASE 3.30 for the paths", "known_error": ""}, "notes": ["The barrier is the least energy, above the lowest form of one isolated vacancy, at which the hops that were found join into an endless path. The energy to make the vacancy, its binding to other defects, and zero-point motion are left out.", "The supercell has 45 atoms and repeats every 9.1 Å, with the crystal's lattice held. The vacancy is neutral, since the crystal is a metal.", "The potential's own figures come from structures that the learned potential PET-OMat relaxed and DFT didn't. The potential was trained on PBE.", "The limiting hop is that of DFT's path, and needn't be the one that sets the potential's own barrier.", "An element's sites are numbered in the order in which the structure lists them.", "The search follows a limited number of forms and hops, and can miss a lower path.", "Fixed settings of the search for hops, unless a run says otherwise: BFGS relaxes the defect's forms to 0.015 eV/Å or for 150 steps, whichever comes first. Each hop is first relaxed halfway along, in up to 5 of the roomiest ways past the atoms in between. Only hops that may bear on a barrier, and a few more, get a band, by one of those ways. Another way gets one only if its middle lies below that band's top, so a lower way can be missed. A band starts with 5 to 9 images between its ends, and has springs of 1 eV/Å² and the improved tangent. FIRE moves it to 0.3 eV/Å or for 25 steps, and then, with its top image climbing and looser limits for the others, to 0.04 eV/Å or for 80 steps. A band that passes a resting place is split there. A top image that hasn't settled is then moved on its own, by BFGS. A hop is given up if its ends relax to other places, if over 0.12 eV/Å is left on its top image, or if an atom jumps over 2.2 Å between images. In a larger cell BFGS relaxes each form and saddle to 0.01 eV/Å or for 110 steps, with a saddle kept from moving along its unstable mode, or along its band if none is found. It counts as lost there if its fastest atom's distance to one of its 4 nearest neighbours changes by over 0.3 Å. Any band still running 120 minutes into the search is stopped, and so is any relaxation at 180 minutes.", "Fixed settings of the denser bands in PET-OMat: up to 12 hops that still have no saddle, and may decide the easiest path or the barrier that was asked for, get such bands from two starts, and keep the lower. Those have 7 to 35 images between their ends, whatever number the run has set, and springs of 5 eV/Å². FIRE moves them whole for up to 250 steps, and only then do their top images climb, by BFGS. They are given up 220 minutes into the search, and in this potential the search's other two limits on time are 180 minutes longer than usual.", "Fixed settings of DFT's correction of a hop: it takes up to 10 quasi-Newton steps, which start from the potential's force constants and move no atom over 0.2 Å. They end once the next is predicted to change the energy by under 0.02 eV, or 0.06 after the last that is allowed, and that change is added. A saddle whose first forces reach 0.15 eV/Å (rms) is also tested by a step off it, if any step is left.", "The values leave out spin–orbit coupling.", "The remaining notes are on the crystal's structure and ground state.", "A real form can lie above another if it is made at high pressure or temperature. DFT can also misrank two forms, as r²SCAN puts rutile above anatase, and hcp Co above bcc.", "r²SCAN+rVV10 can give a metal moments that are too large, or that the real one lacks, and can choose the wrong order.", "r²SCAN's large moments on V made several metals' volumes over 5% too large in our tests."], "caution": "Some of these results are doubtful; see the notes after them.", "structure": {"cell": {"a": 14.315, "b": 3.788, "c": 9.068, "beta": 108.31}, "sites": [["V", "2a", 0, 0, 0], ["V", "4i", 0.3516, 0, 0.6945], ["Te", "4i", 0.0158, 0, 0.3064], ["Te", "4i", 0.2957, 0, 0.3734], ["Te", "4i", 0.3583, 0, 0.9842]], "relaxed_in": "r²SCAN+rVV10", "starting_structure": "a calculated one from the Materials Project"}, "values": {"barrier_eV": 0.77, "path_crosses_the_crystal": "along b", "hops_calculated_in_DFT": [{"between": "Te2 and Te2", "length_Å": 3.79, "direction": "along b", "saddle_above_the_lowest_form_eV": 0.77}, {"between": "Te2 and Te2", "length_Å": 3.53, "saddle_above_the_lowest_form_eV": 0.8}], "neighbours_of_the_moving_atom": {"at_the_limiting_saddle": "2 V at 2.59 to 2.84 Å and 4 Te at 3.14 to 3.57 Å", "nearest_other_atom_there": "V at 3.40 Å", "nearest_V_there_had_they_not_moved": "2.33 to 2.89 Å", "nearest_V_when_it_is_on_its_lattice_site": "3 at 2.76 Å"}, "by_the_learned_potential_alone": {"barrier_without_size_correction_eV": 0.86, "energies_along_the_limiting_hop_without_size_correction_eV": [0.0, 0.03, 0.5, 0.92, 0.81, 0.92, 0.54, 0.04, 0.0], "limiting_hop_bows_by_Å": 0.4}}, "ground_state": {"method": "r²SCAN+rVV10", "program": "dft", "energy_above_hull_meV_per_atom": 93, "magnetic_order": "ferromagnetic", "kind_of_order_is_decided_in_this_method": false}, "notes_on_the_results": {"notes": ["As the potential relaxes it in this supercell, without DFT, the vacancy is lowest at Te2. It is 0.18 eV higher at Te1 and 0.25 eV higher at Te3.", "The barrier isn't corrected for the strain between the defect and its periodic copies, which is often worth 0.1 eV. The potential's correction, from a cell of 315 atoms (19.7 Å), wasn't applied, since not every form and saddle could be followed into that cell.", "In the potential, and before any correction for the cell's size, the limiting hop has a resting place on the way, 0.10 eV below the saddle.", "The supercell's net moment is 21.8 μB with the vacancy at rest, and 21.8 at the saddle. Each was started from one pattern of spins, and other states of the spins or orbitals, which weren't searched, could shift the barrier.", "On the potential's vacancy and saddle, r²SCAN+rVV10 found forces of 0.16 eV/Å (rms). Relaxing them in r²SCAN+rVV10 moved atoms by up to 0.23 Å. That took 4 steps for the vacancy and 4 steps for the saddle.", "Of 21 candidate hops, the potential has a finished band for 16. With no correction for the cell's size, it has the limiting hop's top at 0.92 eV. The lowest hops that this calculation left to the potential are one from Te2 to Te1, of 3.86 Å in the ac plane, with its top at 1.02 eV; one from Te1 to Te3, of 4.09 Å, at 1.13 eV; one from Te2 to Te1, of 3.79 Å, at 1.14 eV. Those with no finished band include one from Te3 to Te3, of 3.79 Å along b, whose roughly relaxed middle lies at 1.19 eV.", "No barrier is given for all three directions, since the search in the learned potential failed to reach the saddle of a hop that may decide the barrier.", "To the potential this lattice is stretched, with a mean tension of 0.7 GPa, which can shift its own values. PET-OMat takes no spins as input, and learned mostly from parallel ones.", "In the supercell the potential has 0.86 eV for the saddle that limits its own easiest path, and on the same structures, with no atom moved, a second potential, MACE-MPA-0, has 0.69 eV.", "The remaining notes are on the crystal's structure and ground state.", "The crystal lies 93 meV per atom above another structure of this formula, one built by analogy with a form of MnTe₂, in space group Pa-3.", "The magnetic order is undecided, since the lowest states are too close to rank with confidence."]}, "run_times": {"this_property": ["The learned potential PET-OMat, relaxations and nudged elastic bands for a vacancy's hops, then single points of the smaller cell in MACE-MPA-0 (44 atoms, at least 16 paths, minima and saddles relaxed again with 314 atoms): 24 min on 16 vCPUs (AMD EPYC).", "The learned potential PET-OMat, finite-difference Hessian to precondition DFT's steps, 3 runs (44 atoms): 21 to 25 s each on 4 vCPUs (Intel Xeon), summing to 68 s.", "r²SCAN+rVV10 single point, 15 runs (44 atoms, 54 k-points, spin-polarised): 1.7 to 8.0 min each on 16 vCPUs, summing to 50 min.", "Together these used 20 vCPU-hours."]}}